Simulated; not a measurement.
{"formula": "NbReSi", "space_group": "P-62m", "property": "core-level shift in X-ray photoemission", "of": {"line": "Nb 3d", "reference": "niobium, in space group 229"}, "method": {"name": "r²SCAN without spin–orbit coupling, with a core electron lifted to the Fermi level on one atom in a supercell of 81 atoms, and the valence electrons relaxed (ΔSCF). Our own script subtracts the reference crystal's result", "program": "VASP 6.6.1", "known_error": "In our tests on 43 lines of metals it missed the measured shifts by 0.3 eV on average, and Pd's and Pt's in intermetallics were about 0.6 too high."}, "notes": ["A positive shift is a higher binding energy than the reference's. The initial-state part is from the level's depth in the ground state, and the screening part is positive where the hole is screened less well than in the reference. Satellites, vibrations and surfaces are left out.", "The level's depth is from the crystal's own cell, and the screening part from two runs of the supercell with the same settings, with the hole and without. There the hole's atom is a species of its own, and the others may have softer PAW files.", "The reference was calculated at its measured structure.", "The remaining notes are on the crystal's structure and ground state.", "A real form can lie above another if it is made at high pressure or temperature. DFT can also misrank two forms, as r²SCAN puts rutile above anatase, and hcp Co above bcc."], "caution": "The crystal's structure or ground state is in some doubt; see the notes after the results.", "structure": {"cell": {"a": 6.826, "c": 3.312}, "sites": [["Nb", "3f", 0.4024, 0, 0], ["Re", "3g", 0.7426, 0, 0.5], ["Si", "1a", 0, 0, 0], ["Si", "2d", "1/3", "2/3", 0.5]], "relaxed_in": "r²SCAN", "starting_structure": "a calculated one from the Materials Project"}, "values": {"binding_energy_from_the_fermi_level_eV": 203.68, "binding_energy_shift_eV": 1.38, "initial_state_part_eV": 1.48, "screening_part_eV": -0.1, "counted_from": "the Fermi level", "reference_counted_from": "the Fermi level"}, "ground_state": {"method": "r²SCAN", "program": "our DFT code", "energy_above_hull_meV_per_atom": 9, "magnetic_order": "none"}, "notes_on_the_results": {"notes": ["The remaining notes are on the crystal's structure and ground state.", "The crystal lies 9 meV per atom above another structure of this formula, one from the Materials Project in space group Ima2."]}, "run_times": {"this_property": ["VASP, r²SCAN ground state with its core levels, 2 runs: 19 s (1 atom, 23×23×23 k-mesh) and 91 s (9 atoms, 960 k-points) on 16 vCPUs (AMD EPYC).", "VASP, r²SCAN ΔSCF core-level binding energy from a ground state and a core-hole run, 2 runs: 7.2 min (27 atoms, 4×4×4 k-mesh) and 48 min (81 atoms, 36 k-points) on 16 vCPUs (AMD EPYC).", "Together these used 15 vCPU-hours.", "Its runs, timed or not, include those on its reference."]}}